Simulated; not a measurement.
{"property": "capture of carriers at a defect's level", "host": "rock-salt MgO", "formula": "MgO", "space_group": "Fm-3m", "defect": "Sc on a site of Mg", "symbol": "Sc_Mg", "level": "(+1/0)", "series": ["Capture at the levels of Sc_Mg in rock-salt MgO", "Capture at the (+1/0) level of Sc_Mg in rock-salt MgO, alone and with a neighbouring defect", "Capture at the (+1/0) level of defects on a site of Mg in rock-salt MgO", "Capture at the (+1/0) level of Sc on a cation's site, in several hosts"], "method": "Every value is calculated by DFT, and not measured, in our plane-wave PAW DFT code. Each is under its method's name: the screened hybrid HSE06; DD-r²SCAN, which is r²SCAN with a share of 1/ε∞ = 0.333 of unscreened exact exchange; the middle-range hybrid HISS; or plain r²SCAN, whose gap is too narrow. The cell has 160 sites, on r²SCAN's lattice, with one mean-value k-point and smooth cutoffs centred on 510 eV (HSE06 and HISS) and 540 eV (DD-r²SCAN and r²SCAN). Each charge's start came from a search of many sites, shapes and spins in r²SCAN and HSE06, on an earlier build. HSE06 relaxed those starts. To find two states that a downhill path joins, one charge's structure is then given the other charge and relaxed. Each method relaxed both states at those spins, and followed each along the line through the minima, with closed shells kept unpolarised. Lower electronic states were searched for at both minima's structures, and not at the other points. The points take a looser SCF tolerance than the default, which moved a test's energy by under 0.2 meV. Where the carrier leaves its orbital on the defect, the difference of the two curves is extended as a straight line. Levels have Kumagai and Oba's correction (Phys. Rev. B 89, 195205), and count from that method's own band edges. The ions beyond the cell are added, as a second vibration that a point charge displaces, to the relaxation energies, Huang–Rhys factors, light, barriers and cross-sections. Cross-sections follow Alkauskas, Yan and Van de Walle (Phys. Rev. B 90, 075202), on each method's anharmonic curves. All take HSE06's electron–phonon coupling with the bands within 26 meV of the edge, uncorrected for the cell's charge, and a point charge's Sommerfeld factor at HSE06's harmonic mean mass. That analysis is by our own code. There is no spin–orbit coupling, dispersion term, vibrational entropy or narrowing of the gap by vibrations.", "lab_check": {"result": "This kind missed most of the marks that were set before it was compared with measurements. Only its levels passed. The figures are HSE06's, mostly for Si, Ge and GaN, and no gate oxide or silicon nitride was checked.", "levels": "Passed in HSE06 and DD-r²SCAN, and missed in the other two. 55 of 57 were found, and missed by 0.13 eV on average (10% of the gap), and by up to 0.67. DD-r²SCAN's missed by 0.13, HISS's by 0.18 and r²SCAN's by 0.28. Differences within a host missed by 0.14 eV, which is 90% of their mean size, though those over 0.2 eV had the right sign in 93% of pairs. The only three in oxides (Ga₂O₃ and ZnO) were all about 0.4 eV too shallow (34 to 71% of their depth). HSE06's gaps of GaN and AlN are 8% too narrow, and the other hybrids' 5 to 16% too wide. Oxides' gaps may be further off.", "relaxation_energies": "Missed. 20 were too large by 0.17 eV on average (53% of the measured mean), as an offset and not a factor, and the other hybrids' were larger still. In GaN about 0.07 eV of that comes from how the measured ones are defined. Changes within a host were good to 28%, and those over 0.1 eV had the right sign in 96% of pairs. Ten phonon energies were 37% too low, largely as they leave out the ions beyond the cell.", "light": "Missed. All 16 energies were too low, by 0.45 eV on average (17%; DD-r²SCAN's missed by 12% and HISS's by 11%) and by up to 1.3 in ZnO, though changes over 0.2 eV within a host all had the right sign. Ten widths in GaN were within 11% on average, but their order was unreliable.", "cross_sections": "Missed badly. 30 of 44 got a value. The 16 that release under three times their relaxation energy were off by a median factor of 10, and by up to 10⁵. The other 14 were off by a median factor of about 6,000, and by up to 10¹⁰ or more, nearly all too low, as were all 7 at attractive centres.", "barriers": "Missed. The cross-sections' own had a value for only 11, which missed by 0.02 eV on average, or as much as their size. Of the 16 classical barriers on the curves, 8 were under 0.1 eV, and the rest were 0.12 to 2.3 eV. So a high barrier or a small cross-section here doesn't show that the real capture is slow."}, "known_error": "A random sample, of 69 levels of 25 defects, was repeated in HSE06 in a cell about twice as large, at one k-point. In gaps over 2 eV the levels moved by 0.3% of the gap on average, the relaxation energies by 1.5% of their mean and the barriers by 5% of theirs. In narrower gaps those were 1.3%, 7% and 27%, the last mostly in a few cases. Cross-sections typically moved under twofold, but at worst by over 10⁵ (in Ge). By the later, fuller set of those repeats, about one in nine distances between the minima, and one in seven Huang–Rhys factors, moved by 10% or more. Searching 26 crossings in all coordinates changed their barriers by about 20% of their mean, and lowered 5 by over 0.1 eV. In a small cell, VASP's HSE06 repeated 172 sums of the two relaxation energies to 0.3% of their mean in the wider gaps, and to 0.5% in the narrower. In one more it ended in another electronic state, and was 55% higher. A barrier that rests on an extended curve is rough. Searching 61 defects again, with three times the random moves, found a lower state at 7 of their 183 stable charges (4%).", "definitions": "Q is the mass-weighted distance along the straight line from the higher charge's minimum (x = 0) to the lower's (x = 1). A charge's relaxation energy is its energy at the other's structure above its own minimum. Its phonon energy is from the cell's curvature along Q about that minimum, and its Huang–Rhys factor counts the phonons in its relaxation. A barrier on the curves is the least classical energy at which the two states meet, with the carrier at its band's edge. Tunnelling or a crossing off the line can make a real activation energy far lower, and a repulsive centre's field adds to it. Marcus's is (released − λ)²/4λ, for the mean relaxation energy λ, where the two are within twofold. A capture is inverted if it releases more than the final charge's relaxation energy. Light's energies are vertical ones, between the level and that band's edge. They're given where they lie in the gap and both charges keep the carrier on the defect, and don't show that it glows. A width is at half height, for a Gaussian. It takes one vibration along the line for all those in the cell, and so is narrower than they would give wherever soft and stiff ones both take part. A cross-section is for direct capture by many phonons alone, into one final structure, and is the coefficient over √(3kT/m), with the density-of-states mass. It leaves out capture through excited or hydrogen-like states, other vibrations, Auger capture and light, so a real one can be far larger. The carrier is taken to be in its band, though many oxides trap holes by themselves. A host's atom between the sites, with an empty site beside it, has sometimes just swung aside by about 1 Å, with its bonds whole. A small v is a vacancy.", "notes_with_values_in_HSE06_unless_they_name_another_method": ["Some of these results are doubtful; see the notes after them."], "band_gap_eV": {"HSE06": 6.54, "DD-r²SCAN": 8.62, "HISS": 7.81, "r²SCAN": 5.69}, "level_above_valence_band_eV": {"HSE06": 6.26, "DD-r²SCAN": 7.32, "HISS": 6.81, "r²SCAN": 5.55}, "distance_between_the_minima_u½Å": {"HSE06": 1.15, "DD-r²SCAN": 1.17, "HISS": 1.16, "r²SCAN": 1.13}, "longest_move_of_an_atom_Å": {"HSE06": 0.11, "DD-r²SCAN": 0.12, "HISS": 0.12, "r²SCAN": 0.11}, "part_of_each_relaxation_energy_from_ions_beyond_the_cell_eV": 0.42, "states": [{"charge": 1, "net_spin_μB": 0, "structure_in_HSE06": "One Sc lies on a 6-fold site of Mg, with 6 O at 2.09 Å.", "relaxation_energy_eV": {"HSE06": 1.3, "DD-r²SCAN": 1.37, "HISS": 1.37, "r²SCAN": 1.26}, "phonon_energy_meV": {"HSE06": 76, "DD-r²SCAN": 78, "HISS": 78, "r²SCAN": 75}, "Huang_Rhys_factor": {"HSE06": 16.0, "DD-r²SCAN": 17.0, "HISS": 17.0, "r²SCAN": 16.0}}, {"charge": 0, "net_spin_μB": 1, "structure_in_HSE06": "One Sc lies on a 6-fold site of Mg, with 6 O at 2.13 to 2.21 Å.", "relaxation_is_a_rough_one_from_an_extended_curve_in": "HSE06 and r²SCAN", "relaxation_energy_eV": {"HSE06": 1.28, "DD-r²SCAN": 1.38, "HISS": 1.38, "r²SCAN": 1.1}, "phonon_energy_meV": {"HSE06": 75, "DD-r²SCAN": 77, "HISS": 77, "r²SCAN": 69}, "Huang_Rhys_factor": {"HSE06": 16.0, "DD-r²SCAN": 17.0, "HISS": 17.0, "r²SCAN": 15.0}}], "electron_capture": {"reaction": "Sc_Mg(+1) + e⁻ → Sc_Mg(0)", "centre": "attractive", "energy_released_eV": {"HSE06": 0.28, "DD-r²SCAN": 1.3, "HISS": 1.0, "r²SCAN": 0.14}, "barrier_rests_on_an_extended_curve_in": "HSE06, DD-r²SCAN, HISS and r²SCAN", "barrier_on_the_curves_eV": {"DD-r²SCAN": 0.0, "HISS": 0.03}, "Marcus's_barrier_eV": {"HSE06": 0.2, "DD-r²SCAN": 0.0, "HISS": 0.03, "r²SCAN": 0.23}, "absorbed_light_that_frees_the_carrier_eV": {"HSE06": 1.58, "DD-r²SCAN": 2.67, "HISS": 2.37, "r²SCAN": 1.4}, "doubts_on_the_cross_section": "An attractive centre often captures much faster through its hydrogen-like states.", "direct_multiphonon_cross_section_at_300_K_cm²": {"HSE06": 4.4e-19, "DD-r²SCAN": 2.5e-16, "HISS": 1.1e-16, "r²SCAN": 2.3e-19}, "its_range_among_the_hybrids_in_decades": 2.8, "in_HSE06": {"coupling_eV_per_u½Å": 0.0049, "coupling_taken_at": "Sc_Mg(0)", "Sommerfeld_factor_at_300_K": 9.9, "coefficient_at_300_K_cm³_per_s": 8.7e-12, "cross_section_cm²": {"150 K": 3.5e-19, "450 K": 8.9e-19}, "its_activation_energy_near_300_K_eV": 0.04}}, "hole_capture": {"reaction": "Sc_Mg(0) + h⁺ → Sc_Mg(+1)", "centre": "neutral", "energy_released_eV": {"HSE06": 6.26, "DD-r²SCAN": 7.32, "HISS": 6.81, "r²SCAN": 5.55}, "barrier_on_the_curves_eV": {"HSE06": "over 2.5", "DD-r²SCAN": "over 2.5", "HISS": "over 2.5", "r²SCAN": "over 2.5"}, "Marcus's_barrier_eV": {"HSE06": "over 2.5", "DD-r²SCAN": "over 2.5", "HISS": "over 2.5", "r²SCAN": "over 2.5"}, "emitted_light_eV": {"HSE06": 4.96, "DD-r²SCAN": 5.95, "HISS": 5.44, "r²SCAN": 4.3}, "its_width_at_0_K_eV": {"HSE06": 0.75, "DD-r²SCAN": 0.77, "HISS": 0.77, "r²SCAN": 0.75}, "doubts_on_the_cross_section": "In HSE06 the capture releases over three times its relaxation energy, where one vibration gives far too little, and other routes usually take over. The coupling along the line is very weak, as it is where symmetry forbids it, so other vibrations, or a band just past the edge, may carry the capture.", "direct_multiphonon_cross_section_at_300_K_cm²": {"HSE06": "under 1e-24", "DD-r²SCAN": "under 1e-24", "HISS": "under 1e-24", "r²SCAN": "under 1e-24"}, "in_HSE06": {"coupling_eV_per_u½Å": 0.0002, "coupling_taken_at": "Sc_Mg(0)", "Sommerfeld_factor_at_300_K": 1.0}}, "agreement_between_methods": {"the_level_lies": {"in the gap's upper half": "HSE06, DD-r²SCAN, HISS and r²SCAN"}, "the_lower_barrier_on_the_curves_is": {"the electron's": "HSE06, DD-r²SCAN, HISS and r²SCAN"}, "the_electron's_capture_is": {"not inverted": "HSE06, DD-r²SCAN, HISS and r²SCAN"}, "the_hole's_capture_is": {"inverted": "HSE06, DD-r²SCAN, HISS and r²SCAN"}, "range_of_λ_among_the_hybrids_as_percent_of_its_mean": 6}, "atoms_in_HSE06": {"orbital_that_takes_the_carrier": "By Löwdin's projections at x = 0.5 and one k-point, which can make like atoms differ, it has 85% on Sc1 (mostly d), and 2% on the half of the atoms that is furthest from the defect.", "bonds_and_near_distances_that_change_most_Å_from_+1_to_0": ["O1–Sc1 2.092 → 2.206", "O2–Sc1 2.092 → 2.206", "O3–Sc1 2.092 → 2.206", "O4–Sc1 2.092 → 2.206", "O1–Mg1 2.134 → 2.022", "Mg2–O2 2.134 → 2.022"], "columns": "atom | place at x = 0, in Å from the defect's middle | move to x = 1, in Å | moments at x = 0 and 1, in μB | Bader charges likewise", "nearest_atoms": ["Sc1 | 0.00 0.00 0.00 | 0.00 0.00 0.00 | 0.00 0.71 | 2.09 1.55", "O1 | 2.09 0.00 0.00 | 0.11 0.00 0.00 | 0.00 0.03 | -1.66 -1.71", "O2 | 0.00 0.00 -2.09 | 0.00 0.00 -0.11 | 0.00 0.03 | -1.66 -1.71", "O3 | -2.09 0.00 0.00 | -0.11 0.00 0.00 | 0.00 0.03 | -1.66 -1.71", "O4 | 0.00 0.00 2.09 | 0.00 0.00 0.11 | 0.00 0.03 | -1.66 -1.71", "O5 | 0.00 -2.09 0.00 | 0.00 -0.04 0.00 | 0.00 0.00 | -1.66 -1.69", "O6 | 0.00 2.09 0.00 | 0.00 0.04 0.00 | 0.00 0.00 | -1.66 -1.69", "Mg1 | 4.23 0.00 0.00 | 0.00 0.00 0.00 | 0.00 0.00 | 1.74 1.74", "Mg2 | 0.00 0.00 -4.23 | 0.00 0.00 0.00 | 0.00 0.00 | 1.74 1.74"]}, "curves_in_HSE06": {"columns": "x | Q in u½Å | the cell's energy in eV above its own minimum, of Sc_Mg(+1) | of Sc_Mg(0). Brackets mark a point that the curve leaves out, as one charge's electrons are changing their state there or before it, and a dash one that wasn't obtained.", "points": ["-1.61 | -1.85 | 2.615 | (3.048)", "-1.20 | -1.38 | 1.411 | (1.867)", "-0.80 | -0.92 | 0.609 | (1.083)", "-0.39 | -0.45 | 0.145 | (0.633)", "0.00 | 0.00 | 0.000 | (0.491)", "0.25 | 0.29 | 0.056 | (0.407)", "0.50 | 0.58 | 0.224 | 0.221", "0.75 | 0.86 | 0.500 | 0.055", "1.00 | 1.15 | 0.881 | 0.000", "1.40 | 1.61 | 1.701 | 0.140", "1.82 | 2.10 | 2.867 | 0.601", "2.25 | 2.60 | 4.357 | 1.403", "2.70 | 3.12 | 6.240 | 2.606"]}, "host_crystal": {"primitive_cell_Å": ["2.1019 -2.1019 0.0000", "-2.1019 0.0000 -2.1019", "2.1019 2.1019 0.0000"], "supercell_matrix": [[1, 4, 5], [-1, -2, 3], [3, -2, -1]], "nearest_image_Å": 12.6, "means_over_directions_in_r²SCAN": {"optical_permittivity": 3.01, "static_permittivity": 9.8, "mean_longitudinal_optical_phonon_meV": 89}, "masses_of_one_band_and_valley_in_HSE06": {"electron": {"density_of_states": 0.36, "harmonic_mean": 0.36}, "hole": {"density_of_states": 2.3, "harmonic_mean": 0.86}}}, "notes_on_the_results": {"notes_with_values_in_HSE06_unless_they_name_another_method": ["In DD-r²SCAN and HISS the carrier changes its orbital on the defect between the minima. The curves keep to one orbital, so barriers beyond that change are less sure."]}, "run_times": ["HSE06 relaxation and search for lower electronic states in our DFT code, 3 runs (160 atoms): 17 to 33 s each on one H100.", "HSE06 in our DFT code: both charges' relaxations, the points of both curves, and the searches for lower electronic states (160 atoms): 202 s on one H100.", "HSE06 relaxation of the perfect supercell, and band edges in the primitive cell, in our DFT code (160 atoms): 14 s on one H200.", "HSE06 electron–phonon couplings with the band edges in our DFT code (160 atoms): 104 s on one H100.", "DD-r²SCAN in our DFT code: both charges' relaxations, the points of both curves, and the searches for lower electronic states (160 atoms): 285 s on one H100.", "DD-r²SCAN relaxation of the perfect supercell, and band edges in the primitive cell, in our DFT code (160 atoms): 20 s on one H200.", "HISS in our DFT code: both charges' relaxations, the points of both curves, and the searches for lower electronic states (160 atoms): 282 s on one H100.", "HISS relaxation of the perfect supercell, and band edges in the primitive cell, in our DFT code (160 atoms): 35 s on one H200.", "r²SCAN in our DFT code: both charges' relaxations, the points of both curves, and the searches for lower electronic states (160 atoms): 859 s on 32 vCPUs (Intel Xeon 6975P-C).", "r²SCAN relaxation of the perfect supercell, and band edges in the primitive cell, in our DFT code (160 atoms): 13 s on 32 vCPUs (AMD EPYC)."]}